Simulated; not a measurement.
{"formula": "PtGa", "space_group": "P6_3/mmc", "property": "optical response and colour of a metal", "method": {"name": "r²SCAN", "program": "dft", "known_error": "In our tests on 21 metals, its reflectance near 633 nm missed the measured one by 4 percentage points in the median, but by 19 to 28 in copper, TiN and AuAl₂, and in an earlier test by 38 in VN."}, "notes": ["The spectrum is that of independent particles, without local fields or spin–orbit coupling. The free electrons' damping isn't calculated, but taken as 0.1 eV. The transitions between bands are smeared by 0.1 eV, and their lifetimes, which would smooth peaks and dips, are left out.", "A reflectance is a flat surface's at normal incidence, and the colour is that of its mirror reflection in daylight. They and ε are means over polarisations. The film is free-standing and has that mean ε, and the sunlight is AM1.5G. The sphere is far smaller than the wavelength, and a value for a range is a mean over photon energy.", "The lowest plasmon is taken as the first energy at which ε₁ rises through zero with an ε₂ under 2, or under 5 if that zero is sharp. The strongest peak of energy loss can lie far higher. Over 8 eV ε₁ often grazes zero, so the plasmon can be many eV wide, and another zero could have counted. Its energy hasn't been tested against measurement."], "structure": {"cell": {"a": 3.769, "c": 5.483}, "sites": [["Pt", "2a", 0, 0, 0], ["Ga", "2c", "1/3", "2/3", 0.25]], "relaxed_in": "r²SCAN", "starting_structure": "a calculated one from the Alexandria database"}, "values": {"unscreened_plasma_energy_of_free_electrons_eV": 7.08, "least_unscreened_plasma_energy_over_polarisations_eV": 4.75, "polarisation_of_plasmon_and_onset": "across c", "lowest_plasmon_eV": 13.79, "interband_onset_eV": null, "reflectance_percent": {"450 nm": 51, "550 nm": 52, "633 nm": 56, "650 nm": 55}, "permittivity_at_633_nm": {"ε1": -3.4, "ε2": 17}, "interband_ε2": {"0.5 eV": 28, "0.75 eV": 6.4, "1 eV": 4.7, "1.25 eV": 5.7, "1.5 eV": 9.3, "2 eV": 16, "3 eV": 12, "5 eV": 10}, "plasmonic_quality_−ε1/ε2_at_633_nm": 0.2, "colour_CIELAB": {"L*": 78, "a*": 2, "b*": 2, "C*": 3}, "sunlight_absorbed_by_an_opaque_piece_percent": 37, "daylight_through_a_10_nm_film_percent": 29, "width_of_hyperbolic_range_eV": 0.0, "absorption_of_a_small_sphere_in_water_um2_per_um3": {"400 to 700 nm": 15, "700 to 1350 nm": 7.8}, "mean_interband_ε2_from_800_to_2500_nm": 7.8}, "ground_state": {"method": "r²SCAN", "program": "dft", "energy_above_hull_meV_per_atom": 0, "magnetic_order": "none"}, "notes_on_the_results": {"notes": ["The free electrons' plasma energy is 7.08 eV (8.0 across c and 4.7 along c). The plasmon is given for light polarised across c, where the crystal conducts best. That polarisation's ε₁ first rises through zero at 4.67 eV, but with an ε₂ of 5.0 that is too damped to count as a plasmon. The lowest zero that is sharp, or has little loss, is the plasmon at 13.79 eV.", "Up to 8 eV, the mean ε₂ of the transitions between bands has local peaks of 18 at 1.8 eV and 10 at 5.0 eV. For light polarised across c, the ε₂ of the transitions between bands is already over 1 at 0.3 eV, the lowest energy that is looked at, so no onset is given. A clear window, in which it stays under 1 just above the plasmon, is looked for only where the plasmon lies under 5 eV.", "At 633 nm, by axis, ε is −10 + 20i across c and 9.9 + 10i along c. Depending on the polarisation, it reflects 65% across c and 37% along c, a contrast of 28 points.", "Between 0.5 and 5 eV, a small sphere of it in water absorbs with its most prominent peak at 4.34 eV, where its cross-section for each volume is 69 μm² per μm³ and ε is −2.2 + 4.7i for the polarisation that absorbs most. The sphere's plasmon needs ε₁ near −3.5 and a small ε₂.", "From 1.34 eV to 4.66 eV, ε₁ is negative for one polarisation and positive for another, and that is the widest of several such stretches. But to count as hyperbolic it has to be larger in size than ε₂ in both, and no such range is 0.05 eV wide. Within that stretch it comes nearest at 3.41 eV, where ε is −6.6 + 8.7i across c and 7.0 + 9.1i along c."]}, "run_times": {"this_property": ["r²SCAN single point with independent-particle optics (4 atoms, 1,152 k-points, 63 bands, k·p interpolation between the k-points): 26 s on 4 vCPUs (AMD EPYC)."]}}